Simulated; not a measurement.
{"formula": "BaIn", "space_group": "I4/mmm", "property": "relaxed structure and formation energy", "method": {"name": "r²SCAN", "program": "dft", "known_error": "On alloys and other crystals with few anions or none in our tests, it missed measured formation enthalpies by 0.05 eV per atom and volumes by 1.5% on average. Its competing phases and elements may have used any of our builds. Put on one zero, their energies agreed within 0.13 meV per atom in nine of ten, but about one magnetic run in fifty ended in another state."}, "notes": ["A learned potential took the relaxation's first steps, and DFT finished it. No distortion of lower symmetry was looked for, except any that an order of spins or orbitals brings, so the crystal may be unstable against one.", "The hull is built from a list of measured and predicted phases of these elements, in the same method. Most of those were relaxed by a learned potential and then loosely by DFT, which in a few left the potential's cell as it was.", "The states at the Fermi level are averaged over about 0.1 eV.", "A label such as Ba1 counts that element's sites, in the structure's order.", "The formation energy is relative to bcc Ba and tetragonal In."], "structure": {"cell": {"a": 8.015, "c": 9.344}, "sites": [["Ba", "4d", 0, 0.5, 0.25], ["Ba", "4e", 0, 0, 0.1886], ["In", "8h", 0.3059, 0.3059, 0]], "relaxed_in": "r²SCAN", "before_relaxation": {"source": "a calculated one from the Alexandria database", "space_group": "I4/mmm", "cell": {"a": 8.087, "c": 9.328}, "sites": [["Ba", "4d", 0, 0.5, 0.25], ["Ba", "4e", 0, 0, 0.193], ["In", "8h", 0.3014, 0.3014, 0]]}}, "values": {"formation_energy_eV_per_atom": -0.572, "energy_above_hull_meV_per_atom": 7, "cohesive_energy_eV_per_atom": 2.79, "band_gap_eV": 0.0, "states_at_fermi_level_per_eV_per_atom": 0.77, "unenhanced_sommerfeld_coefficient_mJ_per_K2_per_mol_of_atoms": 1.83, "density_g_per_cm3": 5.58, "volume_Å3_per_atom": 37.52, "magnetic_order": "none", "dimensions_of_bonding": 3, "is_polar": false, "nearest_neighbours_Å": {"In–In": 3.11, "Ba–Ba": 3.53, "Ba–In": 3.65}, "neighbours": {"Ba1": "8 In at 3.73 Å and 4 Ba at 4.05 Å", "Ba2": "5 Ba (1 at 3.53 and 4 at 4.05 Å) and 8 In (4 at 3.65 and 4 at 3.89 Å)", "In": "2 In at 3.11 Å (90° apart) and 8 Ba (2 at 3.65, 4 at 3.73 and 2 at 3.89 Å)"}, "lowest_mixture_of_other_formulas": [{"formula": "Ba3In2", "space_group": "P4_32_12", "share_of_atoms": 0.625, "formation_energy_eV_per_atom": -0.492, "structure_is_by_analogy": true}, {"formula": "BaIn2", "space_group": "Imma", "share_of_atoms": 0.375, "formation_energy_eV_per_atom": -0.655, "structure_is_from": "the Materials Project"}], "energy_above_that_mixture_meV_per_atom": -19}, "notes_on_the_results": {"notes": ["The crystal lies 7 meV per atom above another structure of this formula, one from the Materials Project in space group Cmcm. That structure has a formation energy of −0.579 eV per atom and 36.6 Å³ per atom, and is listed with 8 atoms in its primitive cell. On its own mesh of k-points, that structure's gap is zero in r²SCAN. The Materials Project or the COD lists a sample in that space group.", "The relaxed crystal is itself among the listed phases, one built by analogy with a form of CaIn.", "No lower state came from starting with parallel or opposed spins. The first, coarse run had moments, which died in the relaxation."]}, "run_times": {"relaxation_and_ground_state": ["The learned potential PET-MAD, first guess at the structure, which DFT may not use (8 atoms): 13 s on 4 vCPUs (Intel Xeon).", "r²SCAN single point, 9 runs: from 7 s (8 atoms, 128 k-points, light settings) to 32 s (16 atoms, 64 k-points, spin-polarised, light settings) on 4 vCPUs, summing to 2.6 min.", "r²SCAN single point (16 atoms, 64 k-points, spin-polarised, light settings): 10 s on 16 vCPUs (AMD EPYC).", "r²SCAN relaxation, 3 runs (8 atoms): from 10 s (7×7×7 k-mesh, 4 steps) to 15 s (5×5×5 k-mesh, spin-polarised, 7 steps) on 16 vCPUs (AMD EPYC), summing to 36 s.", "r²SCAN single point with band energies (8 atoms, 192 k-points, bands at 94 k-points): 9 s on 16 vCPUs (AMD EPYC).", "Together these used 26 vCPU-minutes."]}}